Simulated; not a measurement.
{"formula": "BaS", "space_group": "Fm-3m", "property": "the elastic constants, and the bulk, shear and Young's moduli", "method": {"name": "small strains, starting from the crystal as relaxed in PBEsol", "program": "our DFT code", "run_in": "PBEsol", "as_run": ["Our DFT code strained the relaxed crystal, in PBEsol."], "in_general": "The cell is strained slightly along each independent direction, its atoms are relaxed, and the elastic constants are read from the stresses, in the ground state's own method and magnetic order. The moduli are Hill's means for a dense polycrystal at 0 K. They say how a perfect crystal gives at first, and nothing of when it yields or breaks. Our DFT code, VASP or ABINIT gives the forces and stresses, and our own scripts fit the constants to them. Outside our DFT code they also relax the atoms, and they correct VASP's stress for its cutoff."}, "notes": ["Our DFT code strained the relaxed crystal, in PBEsol."], "values": {"bulk_modulus_in_GPa": 47, "shear_modulus_in_GPa": 26, "Young's_modulus_in_GPa": 66}, "structure": {"cell": {"a": 6.332}, "sites": [["Ba", "4a", 0, 0, 0], ["S", "4b", 0.5, 0.5, 0.5]], "relaxed_in": "PBEsol", "starting_structure": "a measured one from the Crystallography Open Database"}, "notes_on_the_results": {"notes": ["Elastic constants in GPa (atoms relaxed under strains of about 1%): C₁₁ = 104, C₁₂ = 17.7, C₄₄ = 18.2.", "A polycrystal, by Hill's mean: bulk modulus 46.5 GPa, shear modulus 26.0 GPa, Young's modulus 65.7 GPa, Poisson's ratio 0.26."]}, "run_times": {"this_calculation": ["Our DFT code, PBEsol relaxation in a fixed cell for the elastic constants, 2 runs (2 atoms, 7×7×7 k-mesh, 1 step): 4 s each on 4 vCPUs (Intel Xeon)."]}}